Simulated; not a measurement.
{"formula": "Sc4Co2RhGa", "space_group": "R-3m", "property": "altermagnetism and spin splitting", "method": {"name": "r²SCAN", "program": "dft", "known_error": "Its classing of a given order agreed with a second analysis for all 137 antiferromagnets in our tests, so it is as sure as the calculated order and structure."}, "notes": ["In the calculated order, spins are opposed in all of the Co–Co pairs at 4.50 Å and in none at 4.56 Å. The real crystal's pattern can be another.", "The remaining notes are on the crystal's structure and ground state.", "r²SCAN puts the magnetic metals Cr, Fe and Co too low in energy beside many of their compounds, so one that has been made can seem unstable, most of all where that element is among its competing phases.", "r²SCAN can give a metal moments that are too large, or that the real one lacks, and can choose the wrong order."], "values": {"is_altermagnet": false, "largest_spin_moment_within_a_sphere_μB": 1.53}, "structure": {"cell": {"a": 4.562, "c": 22.425}, "sites": [["Sc", "6c", 0, 0, 0.1215], ["Sc", "6c", 0, 0, 0.3725], ["Co", "6c", 0, 0, 0.2481], ["Rh", "3a", 0, 0, 0], ["Ga", "3b", 0, 0, 0.5]], "relaxed_in": "r²SCAN", "starting_structure": "a calculated one from the Alexandria database"}, "ground_state": {"method": "r²SCAN", "program": "dft", "energy_above_hull_meV_per_atom": 17, "magnetic_order": "antiferromagnetic"}, "notes_on_the_results": {"notes": ["It isn't an altermagnet, since a translation takes one spin's atoms to the other's, which makes the two spins' bands the same at every k-point. None of the orders that were searched is one."]}}